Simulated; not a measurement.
{"property": "capture of carriers at a defect's level", "host": "monoclinic HfO₂", "formula": "HfO2", "space_group": "P2_1/c", "defect": "an interstitial Ti", "symbol": "Ti_i", "level": "(+4/+3)", "series": ["Capture at the levels of Ti_i in monoclinic HfO₂", "Capture at the (+4/+3) level of Ti_i in monoclinic HfO₂, alone and with a neighbouring defect", "Capture at the (+4/+3) level of interstitials in monoclinic HfO₂", "Capture at the (+4/+3) level of interstitial Ti, in several hosts"], "method": "Every value is calculated by DFT, and not measured, in our plane-wave PAW DFT code. Each is under its method's name: the screened hybrid HSE06; DD-r²SCAN, which is r²SCAN with a share of 1/ε∞ = 0.22 of unscreened exact exchange; the middle-range hybrid HISS; or plain r²SCAN, whose gap is too narrow. The cell has 144 sites, on r²SCAN's lattice, with one mean-value k-point and smooth cutoffs centred on 510 eV (HSE06 and HISS) and 540 eV (DD-r²SCAN and r²SCAN). Each charge's start came from a search of many sites, shapes and spins in r²SCAN and HSE06. HSE06 relaxed those starts. To find two states that a downhill path joins, one charge's structure is then given the other charge and relaxed. Each method relaxed both states at those spins, and followed each along the line through the minima, with closed shells kept unpolarised. Lower electronic states were searched for at both minima's structures, and not at the other points. The points take a looser SCF tolerance than the default, which moved a test's energy by under 0.2 meV. Where the carrier leaves its orbital on the defect, the difference of the two curves is extended as a straight line. Levels have Kumagai and Oba's correction (Phys. Rev. B 89, 195205), and count from that method's own band edges. The ions beyond the cell are added, as a second vibration that a point charge displaces, to the relaxation energies, Huang–Rhys factors, light, barriers and cross-sections. Cross-sections follow Alkauskas, Yan and Van de Walle (Phys. Rev. B 90, 075202), on each method's anharmonic curves. All take HSE06's electron–phonon coupling with the bands within 26 meV of the edge, uncorrected for the cell's charge, and a point charge's Sommerfeld factor at HSE06's harmonic mean mass. That analysis is by our own code. There is no spin–orbit coupling, dispersion term, vibrational entropy or narrowing of the gap by vibrations.", "lab_check": {"result": "This kind missed most of the marks that were set before it was compared with measurements. Only its levels passed. The figures are HSE06's, mostly for Si, Ge and GaN, and no gate oxide or silicon nitride was checked.", "levels": "Passed in HSE06 and DD-r²SCAN, and missed in the other two. 55 of 57 were found, and missed by 0.13 eV on average (10% of the gap), and by up to 0.67. DD-r²SCAN's missed by 0.13, HISS's by 0.18 and r²SCAN's by 0.28. Differences within a host missed by 0.14 eV, which is 90% of their mean size, though those over 0.2 eV had the right sign in 93% of pairs. The only three in oxides (Ga₂O₃ and ZnO) were all about 0.4 eV too shallow (34 to 71% of their depth). HSE06's gaps of GaN and AlN are 8% too narrow, and the other hybrids' 5 to 16% too wide. Oxides' gaps may be further off.", "relaxation_energies": "Missed. 20 were too large by 0.17 eV on average (53% of the measured mean), as an offset and not a factor, and the other hybrids' were larger still. In GaN about 0.07 eV of that comes from how the measured ones are defined. Changes within a host were good to 28%, and those over 0.1 eV had the right sign in 96% of pairs. Ten phonon energies were 37% too low, largely as they leave out the ions beyond the cell.", "light": "Missed. All 16 energies were too low, by 0.45 eV on average (17%; DD-r²SCAN's missed by 12% and HISS's by 11%) and by up to 1.3 in ZnO, though changes over 0.2 eV within a host all had the right sign. Ten widths in GaN were within 11% on average, but their order was unreliable.", "cross_sections": "Missed badly. 30 of 44 got a value. The 16 that release under three times their relaxation energy were off by a median factor of 10, and by up to 10⁵. The other 14 were off by a median factor of about 6,000, and by up to 10¹⁰ or more, nearly all too low, as were all 7 at attractive centres.", "barriers": "Missed. The cross-sections' own had a value for only 11, which missed by 0.02 eV on average, or as much as their size. Of the 16 classical barriers on the curves, 8 were under 0.1 eV, and the rest were 0.12 to 2.3 eV. So a high barrier or a small cross-section here doesn't show that the real capture is slow."}, "known_error": "A random sample, of 69 levels of 25 defects, was repeated in HSE06 in a cell about twice as large, at one k-point. In gaps over 2 eV the levels moved by 0.3% of the gap on average, the relaxation energies by 1.5% of their mean and the barriers by 5% of theirs. In narrower gaps those were 1.3%, 7% and 27%, the last mostly in a few cases. Cross-sections typically moved under twofold, but at worst by over 10⁵ (in Ge). By the later, fuller set of those repeats, about one in nine distances between the minima, and one in seven Huang–Rhys factors, moved by 10% or more. Searching 26 crossings in all coordinates changed their barriers by about 20% of their mean, and lowered 5 by over 0.1 eV. In a small cell, VASP's HSE06 repeated 172 sums of the two relaxation energies to 0.3% of their mean in the wider gaps, and to 0.5% in the narrower. In one more it ended in another electronic state, and was 55% higher. A barrier that rests on an extended curve is rough. Searching 47 defects again, with three times the random moves, found a state that was over 0.1 eV lower at 5 of their 154 stable charges (3%), all in oxides.", "definitions": "Q is the mass-weighted distance along the straight line from the higher charge's minimum (x = 0) to the lower's (x = 1). A charge's relaxation energy is its energy at the other's structure above its own minimum. Its phonon energy is from the cell's curvature along Q about that minimum, and its Huang–Rhys factor counts the phonons in its relaxation. A barrier on the curves is the least classical energy at which the two states meet, with the carrier at its band's edge. Tunnelling or a crossing off the line can make a real activation energy far lower, and a repulsive centre's field adds to it. Marcus's is (released − λ)²/4λ, for the mean relaxation energy λ, where the two are within twofold. A capture is inverted if it releases more than the final charge's relaxation energy. Light's energies are vertical ones, between the level and that band's edge. They're given where they lie in the gap and both charges keep the carrier on the defect, and don't show that it glows. A width is at half height, for a Gaussian. It takes one vibration along the line for all those in the cell, and so is narrower than they would give wherever soft and stiff ones both take part. A cross-section is for direct capture by many phonons alone, into one final structure, and is the coefficient over √(3kT/m), with the density-of-states mass. It leaves out capture through excited or hydrogen-like states, other vibrations, Auger capture and light, so a real one can be far larger. The carrier is taken to be in its band, though many oxides trap holes by themselves. A host's atom between the sites, with an empty site beside it, has sometimes just swung aside by about 1 Å, with its bonds whole. A small v is a vacancy.", "notes_with_values_in_HSE06_unless_they_name_another_method": ["In this host HSE06 traps a hole with no defect, about 0.11 eV from its band's edge. So a defect binds one only by as much as its level is deeper than that."], "band_gap_eV": {"HSE06": 5.72, "DD-r²SCAN": 6.58, "HISS": 6.58, "r²SCAN": 4.59}, "level_above_valence_band_eV": {"HSE06": 2.19, "DD-r²SCAN": 2.53, "HISS": 2.42, "r²SCAN": 1.63}, "distance_between_the_minima_u½Å": {"HSE06": 3.67, "DD-r²SCAN": 3.79, "HISS": 3.9, "r²SCAN": 3.55}, "longest_move_of_an_atom_Å": {"HSE06": 0.29, "DD-r²SCAN": 0.3, "HISS": 0.32, "r²SCAN": 0.28}, "part_of_each_relaxation_energy_from_ions_beyond_the_cell_eV": 0.28, "states": [{"charge": 4, "net_spin_μB": 0, "structure_in_HSE06": "One Ti lies between the sites, with 5 O at 1.81 to 1.96 Å and 2 Hf at 2.62 to 2.83 Å.", "relaxation_energy_eV": {"HSE06": 1.39, "DD-r²SCAN": 1.46, "HISS": 1.54, "r²SCAN": 1.25}, "phonon_energy_meV": {"HSE06": 31, "DD-r²SCAN": 32, "HISS": 32, "r²SCAN": 30}, "Huang_Rhys_factor": {"HSE06": 39.0, "DD-r²SCAN": 40.0, "HISS": 42.0, "r²SCAN": 36.0}}, {"charge": 3, "net_spin_μB": 1, "structure_in_HSE06": "One Ti lies between the sites, with 6 O at 1.89 to 2.68 Å and 2 Hf at 2.57 to 2.68 Å.", "relaxation_energy_eV": {"HSE06": 1.29, "DD-r²SCAN": 1.36, "HISS": 1.45, "r²SCAN": 1.14}, "phonon_energy_meV": {"HSE06": 24, "DD-r²SCAN": 23, "HISS": 23, "r²SCAN": 23}, "Huang_Rhys_factor": {"HSE06": 46.0, "DD-r²SCAN": 49.0, "HISS": 54.0, "r²SCAN": 41.0}}], "electron_capture": {"reaction": "Ti_i(+4) + e⁻ → Ti_i(+3)", "centre": "attractive", "energy_released_eV": {"HSE06": 3.53, "DD-r²SCAN": 4.05, "HISS": 4.16, "r²SCAN": 2.95}, "barrier_rests_on_an_extended_curve_in": "HSE06 and r²SCAN", "barrier_on_the_curves_eV": {"DD-r²SCAN": "not found, as too few points count", "HISS": "not found, as too few points count"}, "Marcus's_barrier_eV": {"HSE06": 0.89, "DD-r²SCAN": 1.23, "HISS": 1.19, "r²SCAN": 0.65}, "emitted_light_eV": {"HSE06": 2.24, "DD-r²SCAN": 2.69, "HISS": 2.7, "r²SCAN": 1.81}, "its_width_at_0_K_eV": {"HSE06": 0.5, "DD-r²SCAN": 0.51, "HISS": 0.52, "r²SCAN": 0.47}, "absorbed_light_that_frees_the_carrier_eV": {"HSE06": 4.92, "DD-r²SCAN": 5.51, "HISS": 5.69, "r²SCAN": 4.2}, "doubts_on_the_cross_section": "An attractive centre often captures much faster through its hydrogen-like states.", "direct_multiphonon_cross_section_at_300_K_cm²": {"HSE06": 2.9e-24, "r²SCAN": 4e-21}, "in_HSE06": {"coupling_eV_per_u½Å": 0.07, "coupling_taken_at": "Ti_i(+3)", "Sommerfeld_factor_at_300_K": 42.0, "coefficient_at_300_K_cm³_per_s": 2.7e-17, "cross_section_cm²": {"150 K": "under 1e-24", "450 K": 5e-23}, "its_activation_energy_near_300_K_eV": 0.14}}, "hole_capture": {"reaction": "Ti_i(+3) + h⁺ → Ti_i(+4)", "centre": "repulsive", "energy_released_eV": {"HSE06": 2.19, "DD-r²SCAN": 2.53, "HISS": 2.42, "r²SCAN": 1.63}, "barrier_on_the_curves_eV": {"r²SCAN": 0.04}, "Marcus's_barrier_eV": {"HSE06": 0.13, "DD-r²SCAN": 0.22, "HISS": 0.14, "r²SCAN": 0.04}, "emitted_light_eV": {"HSE06": 0.8, "DD-r²SCAN": 1.07, "HISS": 0.88, "r²SCAN": 0.39}, "its_width_at_0_K_eV": {"HSE06": 0.5, "DD-r²SCAN": 0.51, "HISS": 0.51}, "absorbed_light_that_frees_the_carrier_eV": {"HSE06": 3.48, "DD-r²SCAN": 3.89, "HISS": 3.87, "r²SCAN": 2.77}, "doubts_on_the_cross_section": "The coupling along the line is very weak, as it is where symmetry forbids it, so other vibrations, or a band just past the edge, may carry the capture. A point charge overstates the repulsion of so heavy or weakly screened a carrier.", "direct_multiphonon_cross_section_at_300_K_cm²": {"HSE06": "under 1e-24", "DD-r²SCAN": "under 1e-24", "HISS": "under 1e-24", "r²SCAN": "under 1e-24"}, "in_HSE06": {"coupling_eV_per_u½Å": 0.0002, "coupling_taken_at": "Ti_i(+4)", "Sommerfeld_factor_at_300_K": 6.2e-08}}, "agreement_between_methods": {"the_level_lies": {"in the gap's lower half": "HSE06, DD-r²SCAN, HISS and r²SCAN"}, "the_lower_barrier_on_the_curves_is": {"the hole's": "HSE06 and r²SCAN"}, "the_electron's_capture_is": {"inverted": "HSE06, DD-r²SCAN, HISS and r²SCAN"}, "the_hole's_capture_is": {"inverted": "HSE06, DD-r²SCAN, HISS and r²SCAN"}, "range_of_λ_among_the_hybrids_as_percent_of_its_mean": 11}, "atoms_in_HSE06": {"orbital_that_takes_the_carrier": "By Löwdin's projections at x = 0.5 and one k-point, which can make like atoms differ, it has 64% on Ti1 (mostly d), 7% on Hf1 (mostly d) and 6% on O1 (mostly p), and 1% on the half of the atoms that is furthest from the defect.", "bonds_and_near_distances_that_change_most_Å_from_+4_to_+3": ["O6–Ti1 3.051 → 2.675", "O2–Ti1 1.853 → 2.147", "Hf2–Ti1 2.834 → 2.685", "O1–Ti1 1.815 → 1.952", "O1–Hf3 2.237 → 2.133", "O2–Hf3 2.388 → 2.285"], "columns": "atom | place at x = 0, in Å from the defect's middle | move to x = 1, in Å | moments at x = 0 and 1, in μB | Bader charges likewise", "nearest_atoms": ["Ti1 | 0.00 0.00 0.00 | -0.21 0.17 -0.08 | 0.00 0.70 | 2.26 1.97", "O1 | -0.91 -1.40 0.72 | -0.01 -0.06 0.01 | 0.00 0.04 | -1.29 -1.37", "O4 | -0.47 -0.52 -1.74 | -0.02 0.00 -0.08 | 0.00 0.00 | -1.31 -1.35", "O5 | 0.10 1.76 -0.85 | 0.04 0.16 -0.08 | 0.00 0.02 | -1.35 -1.37", "Hf1 | 1.60 0.63 -1.98 | -0.03 -0.05 0.09 | 0.00 0.08 | 2.67 2.66", "Hf2 | -2.36 0.05 1.57 | 0.05 -0.05 0.01 | 0.00 0.05 | 2.72 2.69", "Hf3 | 0.89 -2.69 1.04 | -0.03 0.08 -0.04 | 0.00 0.01 | 2.73 2.76", "O6 | -2.67 1.47 0.03 | 0.10 -0.04 -0.03 | 0.00 0.01 | -1.41 -1.42"]}, "curves_in_HSE06": {"columns": "x | Q in u½Å | the cell's energy in eV above its own minimum, of Ti_i(+4) | of Ti_i(+3). Brackets mark a point that the curve leaves out, as one charge's electrons are changing their state there or before it, and a dash one that wasn't obtained.", "points": ["-1.08 | -3.97 | 2.631 | –", "-0.83 | -3.04 | 1.430 | –", "-0.57 | -2.11 | 0.630 | (2.658)", "-0.32 | -1.17 | 0.178 | 1.793", "0.00 | 0.00 | 0.000 | 1.010", "0.25 | 0.92 | 0.090 | 0.558", "0.50 | 1.84 | 0.330 | 0.241", "0.75 | 2.75 | 0.679 | 0.058", "1.00 | 3.67 | 1.107 | 0.000", "1.38 | 5.08 | 1.866 | 0.126", "1.85 | 6.78 | 2.876 | 0.583", "2.33 | 8.56 | 4.012 | 1.399", "2.83 | 10.37 | 5.313 | 2.634"]}, "host_crystal": {"primitive_cell_Å": ["5.1136 0.0000 -0.0068", "0.0000 5.1816 0.0000", "-0.8647 0.0000 5.2237"], "supercell_matrix": [[-1, 2, -1], [1, 2, 1], [2, -1, -1]], "nearest_image_Å": 12.4, "means_over_directions_in_r²SCAN": {"optical_permittivity": 4.55, "static_permittivity": 17.6, "mean_longitudinal_optical_phonon_meV": 83}, "masses_of_one_band_and_valley_in_HSE06": {"electron": {"density_of_states": 1.6, "harmonic_mean": 1.3}, "hole": {"density_of_states": 3.1, "harmonic_mean": 2.7}}}, "run_times": ["HSE06 relaxation and search for lower electronic states in our DFT code, 3 runs (145 atoms): 30 to 52 s each on one H100.", "HSE06 in our DFT code: both charges' relaxations, the points of both curves, and the searches for lower electronic states (145 atoms): 254 s on one H100.", "HSE06 relaxation of the perfect supercell, and band edges in the primitive cell, in our DFT code (144 atoms): 19 s on one H200.", "HSE06 electron–phonon couplings with the band edges in our DFT code (145 atoms): 179 s on one H100.", "DD-r²SCAN in our DFT code: both charges' relaxations, the points of both curves, and the searches for lower electronic states (145 atoms): 318 s on one H100.", "DD-r²SCAN relaxation of the perfect supercell, and band edges in the primitive cell, in our DFT code (144 atoms): 17 s on one H200.", "HISS in our DFT code: both charges' relaxations, the points of both curves, and the searches for lower electronic states (145 atoms): 316 s on one H100.", "HISS relaxation of the perfect supercell, and band edges in the primitive cell, in our DFT code (144 atoms): 49 s on one H200.", "r²SCAN in our DFT code: both charges' relaxations, the points of both curves, and the searches for lower electronic states (145 atoms): 1,074 s on 32 vCPUs (AMD EPYC).", "r²SCAN relaxation of the perfect supercell, and band edges in the primitive cell, in our DFT code (144 atoms): 20 s on 32 vCPUs (AMD EPYC)."]}